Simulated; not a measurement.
{"material": "amorphous B₅₂P₂₂Al₁₈Li₈ oxide", "nominal_atomic_percent": {"Al": 6.82, "B": 19.7, "Li": 3.03, "O": 62.12, "P": 8.33}, "how_its_cells_were_made": "The learned potential PET-MAD-S 1.6 cooled 6 melts of about 100 atoms (starting temperature 3200 to 3900 K) at 88 to 110 K/ps, with its pressure corrected to DFT's, to 45% of their starting temperature, and then to 300 K in a few ps. VASP, in r²SCAN+rVV10 without spin, then relaxed each glass's atoms and volume at 0 K. Springs kept the hot anions from pairing. So fast a quench leaves more disorder than a real glass has, and the composition may really crystallise or unmix.", "cell": "Number 2 of 6. One cell's values scatter about the glass's.", "atoms_in_the_cell": {"Al": 7, "B": 19, "Li": 3, "O": 63, "P": 9}, "structure": {"method": "A learned potential's quench, last relaxed in r²SCAN+rVV10 by our DFT code.", "cubic_cell_side_angstrom": 10.776, "positions_angstrom": {"Al": [[2.92, 5.37, 9.68], [10.33, 5.82, 10.29], [0.82, 0.92, 9.12], [6.77, 4.23, 8.56], [3.25, 10.64, 2.84], [8.95, 5.74, 4.52], [10.04, 0.55, 5.1]], "B": [[6.0, 0.91, 6.01], [10.03, 3.77, 1.09], [9.92, 1.78, 2.47], [2.88, 7.97, 0.04], [0.98, 5.42, 1.65], [3.91, 1.22, 4.96], [9.27, 9.92, 8.83], [3.46, 3.54, 7.59], [6.55, 4.74, 3.11], [7.54, 9.14, 8.92], [3.59, 1.09, 8.42], [5.42, 10.18, 8.62], [7.46, 10.27, 4.91], [1.95, 0.54, 6.5], [2.06, 6.58, 5.87], [2.98, 6.72, 2.29], [0.76, 3.9, 8.74], [10.77, 3.32, 4.27], [2.08, 4.03, 5.51]], "Li": [[9.87, 7.77, 1.44], [6.42, 8.52, 6.28], [8.65, 10.07, 0.85]], "O": [[3.43, 0.93, 9.93], [4.59, 0.18, 7.91], [2.18, 5.38, 5.3], [8.27, 0.5, 4.64], [0.68, 2.61, 8.9], [8.21, 10.2, 9.74], [2.82, 7.08, 9.84], [9.37, 2.72, 1.7], [9.93, 4.32, 4.24], [5.82, 4.4, 4.32], [2.61, 7.71, 5.32], [9.85, 6.13, 6.16], [3.89, 6.8, 3.35], [5.25, 10.03, 10.01], [2.21, 0.68, 7.92], [3.07, 0.48, 5.74], [1.31, 6.79, 7.02], [8.72, 8.85, 8.13], [10.36, 1.96, 3.78], [7.73, 5.28, 3.12], [6.15, 3.85, 10.19], [8.8, 6.79, 0.03], [5.06, 1.74, 5.58], [0.96, 0.76, 0.11], [9.45, 1.8, 6.45], [10.76, 9.28, 0.73], [7.83, 8.92, 4.75], [7.48, 5.77, 5.64], [5.11, 7.7, 5.32], [6.95, 8.1, 9.81], [5.89, 4.38, 6.97], [9.53, 7.26, 3.84], [10.26, 6.5, 8.65], [0.41, 6.42, 0.93], [7.63, 3.28, 5.56], [0.34, 4.47, 7.51], [6.96, 1.34, 6.95], [1.22, 4.8, 9.71], [0.73, 0.43, 6.03], [0.44, 4.16, 1.74], [6.2, 10.43, 5.45], [1.6, 10.51, 2.3], [9.57, 4.31, 10.74], [5.81, 4.34, 1.94], [6.45, 9.53, 8.05], [3.03, 7.73, 1.38], [2.88, 9.34, 10.44], [4.1, 5.0, 0.24], [7.4, 5.82, 8.91], [6.35, 6.17, 0.38], [2.88, 3.34, 6.36], [3.49, 4.76, 8.19], [8.09, 3.2, 8.05], [3.95, 2.45, 8.24], [2.16, 5.65, 2.32], [1.25, 3.25, 4.75], [4.19, 10.7, 1.35], [3.75, 9.25, 3.78], [10.19, 9.64, 4.32], [10.04, 0.52, 1.93], [3.75, 1.3, 3.64], [8.61, 9.0, 2.38], [10.4, 10.57, 8.66]], "P": [[7.46, 6.73, 10.13], [0.52, 10.58, 1.22], [9.09, 8.73, 3.77], [10.75, 6.0, 7.32], [8.11, 2.36, 6.78], [5.58, 4.78, 0.48], [6.64, 4.53, 5.65], [3.92, 10.47, 10.67], [3.93, 7.91, 4.46]]}}, "density": {"method": "The volume that VASP's r²SCAN+rVV10 gave after the learned potential's quench.", "known_error": "It was 4% from the measured density (root mean square) in 45 oxide glasses and dense films.", "g_per_cm3": 2.26}, "thermal_conductivity": {"method": "Calculated by the harmonic theory of Allen and Feldman, in r²SCAN+rVV10 without spin, by our plane-wave PAW DFT code. That relaxed the cell's atoms again at its volume, to 0.003 eV/Å, and found its force constants by perturbation theory, at 500 eV and Γ. They were interpolated to 4×4×4 wavevectors, with the long-ranged forces of the Born charges. A mode's diffusivity sums its couplings to the others by the heat flux, and we gave that sum's delta function a Gaussian's standard deviation of 1.7 meV, which is four spacings of the lower half of the modes. The modes have Bose–Einstein statistics, and the structure is frozen at every temperature. Anharmonicity, the long free paths of sound waves, any electrons' heat and a film's interfaces are left out.", "known_error": "It usually reads low, and it failed its check on films. For about 55 bulk oxide glasses at room temperature, it gave a median 0.8 of the measured value, and 0.65 to 1.1 for eight in ten. About a quarter of those were measured as diffusivities, which we multiplied by our own heat capacities. For 19 oxide and nitride films the median was 0.8 too, but that range was 0.5 to 1.6, and it predicted the changes between one laboratory's films no better than assuming none. In–Zn and In–Ga–Zn oxides read 0.45 to 0.75, and no oxide of Hf or Zr could be checked. Other temperatures are nearly unchecked, and the cold values can be much lower still, as Si₃N₄'s was at 100 K.", "at_300_k_w_per_m_k": 0.697, "along_x_y_and_z_at_300_k_w_per_m_k": [0.608, 0.668, 0.816], "by_temperature_w_per_m_k": {"100 K": 0.358, "150 K": 0.481, "200 K": 0.572, "250 K": 0.642, "300 K": 0.697, "400 K": 0.777, "500 K": 0.831, "600 K": 0.869}}, "dielectric_response": {"method": "Perturbation theory in r²SCAN+rVV10 by our DFT code, on a shifted 2×2×2 mesh, with the ions' part from the harmonic modes at Γ. One soft mode can dominate that part in a cell.", "known_error": "These weren't themselves checked against measurements. In 356 oxide cells both constants were a median 2% above those of a method in VASP, whose static constant erred by about 25% against measured oxides. That one was 1.6 to 1.8 times too high for five of nine films with much La or Zr, and only 0.4 to 0.6 of the four highest measured constants, those of Nb₂O₅, SrTa₂O₆, LaLuO₃ and a bismuth borate.", "electronic_dielectric_constant": 2.27, "static_dielectric_constant": 4.38, "mean_born_charges_e": {"Al": 2.89, "B": 2.23, "Li": 1.1, "O": -1.54, "P": 3.46}}, "run_times": ["r²SCAN+rVV10 relaxation, perturbation theory with a field and Allen–Feldman sums in our DFT code (101 atoms): 470 s on 16 vCPUs (AMD EPYC)."]}